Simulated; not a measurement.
{"formula": "Sc3CoPt2", "space_group": "Cmmm", "property": "relaxed structure and formation energy", "method": {"name": "r²SCAN", "program": "our DFT code", "known_error": "On magnetic metals in our tests, it missed measured formation enthalpies by 0.08 eV per atom and volumes by 2% on average. Its competing phases and elements may have used any of our builds. Put on one zero, their energies agreed within 0.13 meV per atom in nine of ten, but about one magnetic run in fifty ended in another state."}, "notes": ["A learned potential took the relaxation's first steps, and DFT finished it. No distortion of lower symmetry was looked for, except any that an order of spins or orbitals brings, so the crystal may be unstable against one.", "The values with spin–orbit coupling rest on a further run, with no atom moved and the spins started along c. All the others leave it out. In our tests on six compounds, our DFT code and VASP differed by 0.01 eV per atom on average in the coupling's effect on the formation energy.", "The hull is built from a list of measured and predicted phases of these elements, in the same method. Most of those were relaxed by a learned potential and then loosely by DFT, which in a few left the potential's cell as it was.", "In our tests the cohesive energies of 22 transition metals missed by 0.4 eV per atom on average, and a compound carries its elements' errors in proportion.", "The states at the Fermi level are averaged over about 0.1 eV.", "A label such as Sc1 counts that element's sites, in the structure's order.", "The formation energy is relative to hcp Sc (ferromagnetic in r²SCAN, unlike the real metal; the moments lower that metal by about 40 meV per Sc atom), ferromagnetic fcc Co (lower in r²SCAN than its usual form) and fcc Pt.", "Our list of phases has no other structure of this formula, so none was compared.", "r²SCAN puts the magnetic metals Cr, Fe and Co too low in energy beside many of their compounds, so one that has been made can seem unstable, most of all where that element is among its competing phases. In our tests, the formation energies of CoSb, Co₂P, Zr₂Co, HfCo₂, FeGe, FeSi and Cr₃Si lay about 0.1 to 0.2 eV per atom above measured ones, but those of Pt's alloys with Cr or Fe (CrPt₃, FePt, FePt₃ and Fe₃Pt) lay about as far below.", "r²SCAN can give a metal moments that are too large, or that the real one lacks, and can choose the wrong order."], "values": {"formation_energy_eV_per_atom": -1.01, "energy_above_hull_meV_per_atom": 2, "cohesive_energy_eV_per_atom": 5.7, "band_gap_eV": 0.0, "states_at_fermi_level_per_eV_per_atom": 0.42, "unenhanced_sommerfeld_coefficient_mJ_per_K2_per_mol_of_atoms": 0.98, "density_g_per_cm3": 9.45, "volume_Å3_per_atom": 17.1, "magnetic_order": "ferromagnetic", "kind_of_order_is_decided_in_this_method": true, "net_moment_μB_per_formula_unit": 1.05, "formation_energy_with_spin_orbit_eV_per_atom": -0.995, "band_gap_with_spin_orbit_eV": 0.0, "states_at_fermi_level_with_spin_orbit_per_eV_per_atom": 0.42, "dimensions_of_bonding": 3, "is_polar": false, "nearest_neighbours_Å": {"Sc–Co": 2.76, "Sc–Pt": 2.8}, "neighbours": {"Sc1": "6 Pt (4 at 2.80 and 2 at 2.82 Å), 2 Co at 2.80 Å and 6 Sc (1 at 3.19, 1 at 3.26 and 4 at 3.28 Å)", "Sc2": "3 Co (1 at 2.76 and 2 at 2.79 Å), 5 Pt (1 at 2.82, 3 at 2.83 and 1 at 2.86 Å) and 6 Sc at 3.15 to 3.30 Å", "Co": "8 Sc (2 at 2.76, 4 at 2.79 and 2 at 2.80 Å), 4 Pt (2 at 3.22 and 2 at 3.26 Å) and 2 Co at 3.26 Å", "Pt1": "8 Sc (4 at 2.80 and 4 at 2.82 Å), 2 Pt at 3.22 Å and 4 Co at 3.26 Å", "Pt2": "8 Sc (4 at 2.82 and 4 at 2.86 Å) and 6 Pt (2 at 3.22 and 4 at 3.24 Å)", "Pt3": "8 Sc (2 at 2.80 and 6 at 2.83 Å), 2 Co at 3.22 Å and 4 Pt (2 at 3.24 and 2 at 3.30 Å)"}, "lowest_mixture_of_other_formulas": [{"formula": "Sc2CoPt", "space_group": "Fm-3m", "share_of_atoms": 0.667, "formation_energy_eV_per_atom": -0.857, "structure_is_from": "the Materials Project"}, {"formula": "ScPt", "space_group": "Cmcm", "share_of_atoms": 0.333, "formation_energy_eV_per_atom": -1.32, "structure_is_from": "OQMD"}], "energy_above_that_mixture_meV_per_atom": 2}, "structure": {"cell": {"a": 4.605, "b": 13.82, "c": 6.446}, "sites": [["Sc", "4k", 0, 0, 0.2474], ["Sc", "8n", 0, 0.3309, 0.2443], ["Co", "4i", 0, 0.1666, 0], ["Pt", "2b", 0.5, 0, 0], ["Pt", "2c", 0.5, 0, 0.5], ["Pt", "4j", 0, 0.1647, 0.5]], "relaxed_in": "r²SCAN", "before_relaxation": {"source": "a calculated one from the Alexandria database", "space_group": "Cmmm", "cell": {"a": 4.602, "b": 13.798, "c": 6.472}, "sites": [["Sc", "4k", 0, 0, 0.2457], ["Sc", "8n", 0, 0.3298, 0.2419], ["Co", "4i", 0, 0.1676, 0], ["Pt", "2b", 0.5, 0, 0], ["Pt", "2c", 0.5, 0, 0.5], ["Pt", "4j", 0, 0.1645, 0.5]]}}, "notes_on_the_results": {"notes": ["The ScPt in the mixture lies 15 meV per atom below a measured form, which is in space group Pm-3m (COD 1523662).", "The relaxed crystal is itself among the listed phases, one from Alexandria."]}, "run_times": {"relaxation_and_ground_state": ["The learned potential PET-OMat, first guess at the structure, which DFT may not use (12 atoms): 9 s on 4 vCPUs (Intel Xeon).", "Our DFT code, r²SCAN single point, 2 runs (12 atoms): 17 s (48 k-points, spin-polarised) and 19 s (216 k-points, light settings) on 4 vCPUs (AMD EPYC).", "Our DFT code, r²SCAN single point, 18 runs (spin-polarised): from 10 s (12 atoms, 216 k-points, light settings) to 54 s (24 atoms, 216 k-points) on 16 vCPUs (AMD EPYC), summing to 7.3 min.", "Our DFT code, r²SCAN relaxation, 4 runs (spin-polarised): from 15 s (12 atoms, 192 k-points, 5 steps) to 72 s (24 atoms, 96 k-points, 6 steps) on 16 vCPUs (AMD EPYC), summing to 2.8 min.", "Our DFT code, r²SCAN single point with band energies (12 atoms, 432 k-points, bands at 214 k-points, spin-polarised): 29 s on 16 vCPUs (AMD EPYC).", "Our DFT code, r²SCAN single point with density of states (12 atoms, 135 k-points, 1,080-point k-mesh for the density of states, spin-polarised): 23 s on 16 vCPUs (AMD EPYC).", "Our DFT code, r²SCAN+SOC single point with density of states (12 atoms, 135 k-points, 1,080-point k-mesh for the density of states): 67 s on 16 vCPUs (AMD EPYC).", "Together these used 3.3 vCPU-hours."]}}